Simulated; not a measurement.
{"formula": "LiPbVCl6", "space_group": "P312", "property": "refractive index and optical absorption", "method": {"name": "r²SCAN+U by independent particles, moved to HSE06's gap, without excitons, local fields, phonons or spin–orbit coupling", "program": "dft", "known_error": "We have no test on magnets, and in our tests on 54 other crystals with direct gaps over 1.2 eV, it missed the refractive index measured below the gap by 3% on average."}, "notes": ["In a magnet one shift for all transitions is crude, and those within an ion's own shell, which colour many such crystals, are missing. If p, d or f levels of Pb form a band edge, spin–orbit coupling mixes them, which can brighten a weak or forbidden transition, though not one that parity forbids, and can shrink the spread between polarisations.", "The onsets share the error of HSE06's gap. In our tests on 44 magnetic insulators of 3d metals, HSE06 missed the measured gap, mostly an edge of absorption, by 0.7 eV on average, and was usually too wide.", "The remaining notes are on the crystal's structure and ground state.", "In our tests on five chlorides and bromides, the gap in r²SCAN with a U was up to 1.5 eV too narrow.", "r²SCAN+U can choose the wrong magnetic order, or give one to a crystal that really has none."], "structure": {"cell": {"a": 6.449, "c": 6.14}, "sites": [["Li", "1a", 0, 0, 0], ["Pb", "1d", "1/3", "2/3", 0.5], ["V", "1e", "2/3", "1/3", 0], ["Cl", "6l", 0.3501, 0.0394, 0.7773]], "relaxed_in": "r²SCAN+U (U = 1 eV on V)", "starting_structure": "a calculated one from the Alexandria database"}, "values": {"refractive_index_at_long_wavelengths": 1.92, "electronic_permittivity": 3.7, "refractive_index_at_589_nm": 1.99, "refractive_index_at_589_nm_by_polarisation": {"across c": 1.98, "along c": 2.0}, "birefringence_at_long_wavelengths": 0.013, "birefringence_at_589_nm": 0.015, "abbe_number": 18, "onset_of_direct_absorption_at_1_per_μm_eV": 2.87, "onset_above_band_gap_eV": 0.04, "onset_of_direct_absorption_at_10_per_μm_eV": 4.4, "direct_absorption_at_589_nm_per_μm": 0, "efficiency_of_an_ideal_solar_cell_0.5_μm_thick_by_direct_absorption_percent": 3.7}, "ground_state": {"method": "r²SCAN+U", "program": "dft", "energy_above_hull_meV_per_atom": 25, "magnetic_order": "antiferromagnetic"}, "notes_on_the_results": {"notes": ["Every transition is moved up by 1.29 eV, which makes the least direct gap 2.86 eV, as in HSE06. The band gap in HSE06 is 2.83 eV, and without phonons nothing is absorbed between the two.", "The transition across r²SCAN+U's least direct gap is weak: its Kane energy 2|p|²/m is 0.03 eV, as a mean over polarisations (0.05 across c and 0.00 along c). No transition at that point up to 3.0 eV higher has a mean Kane energy of 1 eV.", "Some polarisation reaches 1 per μm at 2.86 eV, and each has done so by 3.42 eV. But they don't all reach it at once until 3.58 eV. By axis, it is first reached at 2.86 eV across c and 3.42 eV along c.", "Up to 10 eV, the mean ε₂, smoothed by 0.1 eV, has peaks of 1.1 at 4.5 eV, 5.6 at 6.9 eV and 1.3 at 9.4 eV.", "Sunlight (AM1.5G) offers 2.9 mA/cm² above the band gap of 2.83 eV, of which a film 500 nm thick on a mirror, with no reflection at its front, absorbs 1.6. With only the radiative loss of a perfect absorber with that gap, a film's efficiency would be 3.7%."]}, "run_times": {"this_property": ["HSE06 single point with band energies (18 atoms, 32 k-points, bands at 2 k-points, spin-polarised): 2.1 min on 16 vCPUs (Intel Xeon).", "r²SCAN+U single point with independent-particle optics (18 atoms, 108 k-points, 163 bands, k·p interpolation between the k-points, spin-polarised): 84 s on 16 vCPUs (Intel Xeon).", "r²SCAN+U single point with independent-particle optics (18 atoms, 108 k-points, 1 k-point for the optics, 42 empty bands, spin-polarised): 55 s on 16 vCPUs (Intel Xeon).", "Together these used 71 vCPU-minutes."]}}